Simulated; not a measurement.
{"formula": "As2Te3", "space_group": "C2/m", "property": "point defect", "of": {"defect": "I on Te's site", "site": ["Te", "4i", 0.2787, 0, 0.336]}, "method": {"name": "HSE06 supercell at one k-point, with the atoms relaxed from where r²SCAN+rVV10 left them after a search in PBEsol, and corrected for its size, with r²SCAN+rVV10's changes of energy in a larger supercell of 100 atoms", "program": "VASP 6.6.1, with our DFT code for the band gap and the permittivities, and pydefect 0.10.1 for the correction", "known_error": "Twenty donors' levels were 0.13 eV from measured ones on average, but the eight deeper than 0.1 eV were 0.3 off and the worst 1.2; those tests had no larger supercell and no relaxation in the hybrid."}, "notes": ["Only the nearest neighbours are listed, so longer bonds may be left out. An element's sites are numbered in the order in which the structure lists them.", "The remaining notes are on the crystal's structure and ground state.", "Without spin–orbit coupling, a narrow gap in r²SCAN+rVV10 of a compound of Sb, Te, Hg or Tl can be too wide as well as too narrow.", "With spin–orbit coupling a gap in r²SCAN+rVV10 is usually too narrow, so it needn't be nearer the real one than the gap without."], "values": {"host_band_gap_eV": 0.74, "stable_charges": [1, -1], "transition_levels": [{"charges": "+1/-1", "above_valence_band_eV": 0.49, "below_conduction_band_eV": 0.25}]}, "structure": {"cell": {"a": 14.624, "b": 4.022, "c": 9.994, "beta": 94.77}, "sites": [["As", "4i", 0.1179, 0, 0.4386], ["As", "4i", 0.295, 0, 0.8586], ["Te", "4i", 0.1284, 0, 0.9681], ["Te", "4i", 0.2787, 0, 0.336], ["Te", "4i", 0.465, 0, 0.712]], "relaxed_in": "r²SCAN+rVV10", "starting_structure": "a measured one from the Crystallography Open Database"}, "ground_state": {"method": "r²SCAN+rVV10", "program": "our DFT code", "energy_above_hull_meV_per_atom": 0, "magnetic_order": "none"}, "notes_on_the_results": {"notes": ["Charges from +1 to −1 were calculated, in a supercell of 50 atoms whose images lie 10.0 Å apart. There, at one mean-value k-point, away from Γ, VASP relaxed 26 defect structures with PBEsol, and then, with r²SCAN+rVV10, the best at each charge that the defect held. A relaxation stops, often at its first step in the second functional, once it is predicted to gain under 4 meV more in the first or 8 meV in the second, and that gain is counted. One that runs out of steps may have up to 50 meV left. The size correction (after Kumagai and Oba) uses a static permittivity of 21 to 137 by axis. Each of three sites of Te had its own search through the charges. The numbers here are for the site Te2, on which the defect costs least in r²SCAN+rVV10, to within 0.05 eV, at a charge of −1.", "VASP then relaxed the perfect cell and three of the defect's structures in HSE06, on the same lattice but without dispersion forces. The perfect cell's atoms moved by up to 0.05 Å, which gained 0.10 eV, and the defect's structures were given the same moves beforehand. The valence-band top is the perfect cell's highest level, moved by r²SCAN's step from its k-point to the true top. The gap of 0.74 eV is HSE06's by our DFT code on r²SCAN's structure, less the 0.02 eV by which relaxing narrowed it at the cell's k-point. These values leave out spin–orbit coupling, which narrows the ground state's gap by 0.14 eV.", "With r²SCAN+rVV10, VASP also relaxed the states that are stable or nearly so in a larger supercell, of 100 atoms whose images lie 14.6 Å apart, and corrected them likewise. That changed their energies by +0.15 eV at +1, −0.03 eV at 0 and −0.05 eV at −1. HSE06 wasn't run in that cell, and its energies at those charges are given the same changes. A still larger cell might move a level by up to as much again, either way.", "As the Fermi level rises through the gap, the defect's charge goes from +1 to −1. (+1/−1) lies 0.49 eV above the valence-band top and 0.25 eV below the conduction-band bottom. It takes more than one electron at once (negative U), and there the charge 0 lies 0.17 eV higher.", "Counting from the valence-band top, the study from r²SCAN+rVV10's energies, in HSE06's gap of 0.76 eV on r²SCAN's structure, has (+1/−1) at 0.44 eV.", "At a charge of +1, it has 3 As at 2.65 to 3.21 Å, where Te had 3 As at 2.62 to 2.93 Å. At a charge of −1, it has 5 As at 3.04 to 3.58 Å, where Te had 5 As at 2.62 to 3.33 Å, and one As atom has moved 0.9 Å away from the defect's site.", "The defect's own relaxation in HSE06 gained 0.02 eV at +1, 0.02 eV at 0 and 0.08 eV at −1.", "The following capture's numbers are only for information, and aren't settled, since one of its two states isn't counted as stable. At a charge of 0 the defect can capture an electron from the conduction-band bottom, which frees 0.42 eV. Its luminescence isn't settled, since with the atoms held the charge of −1 didn't stay on the defect, so these numbers are only for information. The atoms then move, by 9.5 amu^½ Å in mass-weighted distance, and give 0.43 eV to phonons, which is more than that, so it gives off no light. Of that relaxation, 0.05 eV is the correction for the cell's size, mostly for the ions' polarisation beyond it. The motion and its forces are only those within the cell. By the forces that set off that motion, the phonons' mean energy is 10 meV, and so the Huang–Rhys factor is 41. The two states' parabolas cross 0.00 eV up, which is the classical barrier to capture without light. Any error in HSE06's gap passes into these energies. This capture is at the level (0/−1), 0.32 eV above the valence-band top and 0.42 eV below the conduction-band bottom. That isn't among the levels above, since the state at a charge of 0 misses being stable by 0.17 eV where it comes nearest. In that state, with one unpaired electron and 56% of the atoms' spin on one As and one Te, it has 5 As at 3.10 to 3.47 Å, where Te had 5 As at 2.62 to 3.33 Å, and one As atom has moved 0.7 Å away from the defect's site.", "The levels on the other sites are only for information, and are from r²SCAN+rVV10's energies in the first supercell, counted from HSE06's valence-band top. On Te3 it costs 0.17 eV less in mid-gap, and has (+1/0) shallow, under 0.01 eV from the conduction-band bottom by a hydrogen-like model. On Te1 it costs 0.20 eV less in mid-gap, and has (+1/0) shallow, under 0.01 eV from the conduction-band bottom by a hydrogen-like model, though that isn't settled. On Te1 the levels aren't settled, since at a charge of −1 the whole cell rearranged. Started from the same rearrangement, the perfect supercell gains nothing that matters in PBEsol, so the rearrangement is the defect's own, and reaches too far for this cell. So a lower state on another site may have been missed."]}, "run_times": {"this_property": ["Our DFT code, r²SCAN single point, 2 runs (10 atoms): 6 s (40 k-points) and 16 s (120 k-points) on 4 vCPUs.", "Our DFT code, r²SCAN single point with band energies, 2 runs (10 atoms, 96 k-points): 3 s (bands at 26 k-points) and 3 s (bands at 141 k-points) on one H100 GPU.", "Our DFT code, r²SCAN single point with band energies, 2 runs (10 atoms, 96 k-points): 7 s (bands at 86 k-points) and 7 s (bands at 70 k-points) on 16 vCPUs (AMD EPYC).", "Our DFT code, r²SCAN single point with band energies (10 atoms, 81 k-points, bands at 4 k-points): 10 s on 4 vCPUs (Intel Xeon 6975P-C).", "Our DFT code, HSE06 single point with band energies (10 atoms, 60 k-points, bands at 12 k-points): 4.5 min on 16 vCPUs (AMD EPYC).", "Our DFT code, r²SCAN DFPT Γ-point phonons, permittivity and Born charges with their ground state (10 atoms, 120 k-points, 1,120-point k-mesh for the density and further k-points of its own for the field's response): 12 s on one H100 GPU.", "pydefect, finite-size charge corrections, 29 runs: 2 to 4 s each on 4 vCPUs, summing to 78 s.", "Its runs, timed or not, include those on the perfect crystal, and the semilocal search for the defect's structures."]}}